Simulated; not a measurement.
{"formula": "BaMg5Zn2", "space_group": "Immm", "property": "electric field gradients and quadrupole couplings", "method": {"name": "r²SCAN", "program": "dft", "known_error": "In our tests on 74 crystals, 83 quadrupole couplings of various elements lay typically 10% from the measured ones, and within 25% four times in five, though small ones can be far off."}, "notes": ["The gradients are for atoms at rest. Vzz is the tensor's principal value of largest size. A coupling is the size of eQVzz/h, for the isotope's tabulated quadrupole moment Q (Stone, IAEA, INDC(NDS)-0833, 2021). A site's number counts its element's sites in the structure's order."], "caution": "Some of these results are doubtful; see the notes after them.", "values": {"sites": {"Ba": {"Vzz_1e21_V_per_m2": 6.87, "asymmetry": 0.34, "isotope": "137Ba", "quadrupole_coupling_size_MHz": 39.2, "highest_NQR_line_MHz": 20.0}, "Mg1": {"Vzz_1e21_V_per_m2": -1.58, "asymmetry": 0.22, "isotope": "25Mg", "quadrupole_coupling_size_MHz": 7.62, "highest_NQR_line_MHz": 2.26}, "Mg2": {"Vzz_1e21_V_per_m2": -0.8, "asymmetry": 0.63, "isotope": "25Mg", "quadrupole_coupling_size_MHz": 3.87, "highest_NQR_line_MHz": 1.09}, "Zn": {"Vzz_1e21_V_per_m2": 1.0, "asymmetry": 0.14, "Vzz_axis": "along a", "isotope": "67Zn", "quadrupole_coupling_size_MHz": 2.94, "highest_NQR_line_MHz": 0.878}}}, "structure": {"cell": {"a": 4.411, "b": 8.258, "c": 10.97}, "sites": [["Ba", "2a", 0, 0, 0], ["Mg", "2d", 0.5, 0, 0.5], ["Mg", "8l", 0, 0.185, 0.3411], ["Zn", "4j", 0.5, 0, 0.2498]], "relaxed_in": "r²SCAN", "starting_structure": "a calculated one from the Open Quantum Materials Database"}, "ground_state": {"method": "r²SCAN", "program": "dft", "energy_above_hull_meV_per_atom": 5, "magnetic_order": "none"}, "notes_on_the_results": {"notes": ["At Zn, a coarser mesh of k-points changes the gradient by 10%.", "At Ba, Mg1 and Mg2, a coarser mesh of k-points may change the gradient by up to a quarter, or by 0.04 × 10²¹ V/m² where it is small."]}, "run_times": {"this_property": ["r²SCAN single point with electric field gradients, 2 runs (8 atoms): 10 s (1,080 k-points) and 19 s (2,160 k-points) on 16 vCPUs (AMD EPYC)."]}}